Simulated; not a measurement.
{"formula": "BiCuOSe", "space_group": "P4/nmm", "property": "core-level shift in X-ray photoemission", "of": {"line": "O 1s", "reference": "IrO₂, in space group 136"}, "method": {"name": "r²SCAN without spin–orbit coupling, with a core electron taken out of one atom in a supercell of 64 atoms, and the valence electrons relaxed (ΔSCF). Our own script subtracts the reference crystal's result", "program": "VASP 6.6.1, with our DFT code and pydefect 0.10.1 for a charged supercell's images", "known_error": "In our tests on 16 lines of oxides with a gap, 11 shifts were 0.4 to 1.5 eV above the measured ones, by 1.1 on average, and the others, which were Ti's and those of the narrow-gap Bi₂O₂Se, were up to 0.8 below them."}, "notes": ["The hole leaves the supercell charged. The screening part includes a correction of +0.16 eV for its periodic images, with the electrons' permittivity of 11.7 to 13.5 that our DFT code gives in r²SCAN.", "Counted from the valence band's top, as the known error's measurements of such crystals are too, a shift tells as much of that top as of the atom's charge. Counted from the Fermi level, as most spectra are, the line would lie higher by up to that top's real distance from the conduction band. The top is r²SCAN's, whose error differs between kinds of state, so a small shift between two crystals with unlike tops may be the functional's.", "A positive shift is a higher binding energy than the reference's. The initial-state part is from the level's depth in the ground state, and the screening part is positive where the hole is screened less well than in the reference. Satellites, vibrations and surfaces are left out.", "The level's depth is from the crystal's own cell, and the screening part from two runs of the supercell with the same settings, with the hole and without. There the hole's atom is a species of its own, and the others may have softer PAW files.", "The reference was calculated at its measured structure.", "The remaining notes are on the crystal's structure and ground state.", "The ground state's two gaps alone don't show whether spin–orbit coupling has inverted the bands.", "r²SCAN puts Cu's and Ag's filled d levels too high, so such a compound's gap is typically 0.6 to 1.1 eV too narrow, and can close.", "With spin–orbit coupling a gap in r²SCAN is usually too narrow, unless the bands are inverted, so it needn't be nearer the real one than the gap without."], "structure": {"origin_choice": 2, "cell": {"a": 3.916, "c": 9.035}, "sites": [["Bi", "2c", 0.25, 0.25, 0.3612], ["Cu", "2a", 0.75, 0.25, 0], ["O", "2b", 0.75, 0.25, 0.5], ["Se", "2c", 0.25, 0.25, 0.8276]], "relaxed_in": "r²SCAN", "starting_structure": "a calculated one from the Materials Project"}, "values": {"binding_energy_from_the_valence_band_top_eV": 529.86, "binding_energy_shift_eV": -0.14, "initial_state_part_eV": -0.48, "screening_part_eV": 0.33, "counted_from": "the valence band's top", "reference_counted_from": "the Fermi level"}, "ground_state": {"method": "r²SCAN", "program": "our DFT code", "energy_above_hull_meV_per_atom": 0, "magnetic_order": "none"}, "run_times": {"this_property": ["Our DFT code, r²SCAN DFPT permittivity and Born charges with their ground state (8 atoms, 256 k-points, 1,014-point k-mesh for the density and further k-points of its own for the field's response): 49 s on 16 vCPUs (AMD EPYC).", "pydefect, image-charge correction: 2 s on 4 vCPUs (Intel Xeon).", "Its runs, timed or not, include those on its reference."]}}